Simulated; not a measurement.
{"formula": "Na6CdCl8", "space_group": "Fm-3m", "property": "point defect", "of": {"defect": "O on Cl's site", "site": ["Cl", "24e", 0.2361, 0, 0]}, "method": {"name": "HSE06 supercell at one k-point, with the atoms held where r²SCAN left them after a search in PBEsol, and corrected for its size", "program": "VASP 6.6.1, with our DFT code for the band gap and the permittivities, and pydefect 0.10.1 for the correction"}, "notes": ["The remaining notes are on the crystal's structure and ground state.", "The gap of a halide in r²SCAN is typically 25 to 35% too narrow, by our tests."], "caution": "Some of these results are doubtful; see the notes after them.", "values": {"host_band_gap_eV": 5.6, "stable_charges": [2, 1, 0, -1], "transition_levels": [{"charges": "+2/+1", "above_valence_band_eV": 0.03, "below_conduction_band_eV": 5.57}, {"charges": "+1/0", "above_valence_band_eV": 1.89, "below_conduction_band_eV": 3.71}, {"charges": "0/-1", "above_valence_band_eV": 2.71, "below_conduction_band_eV": 2.88}]}, "structure": {"cell": {"a": 11.217}, "sites": [["Na", "24d", 0, 0.25, 0.25], ["Cd", "4a", 0, 0, 0], ["Cl", "8c", 0.25, 0.25, 0.25], ["Cl", "24e", 0.2361, 0, 0]], "relaxed_in": "r²SCAN", "starting_structure": "a calculated one from the Materials Project"}, "ground_state": {"method": "r²SCAN", "program": "our DFT code", "energy_above_hull_meV_per_atom": 0, "magnetic_order": "none"}, "notes_on_the_results": {"notes": ["Charges from +3 to −1 were calculated, in a supercell of 60 atoms whose images lie 11.2 Å apart. There, at one mean-value k-point, away from Γ, VASP relaxed 23 defect structures with PBEsol, and then, with r²SCAN, the best at each charge that the defect held. A relaxation stops, often at its first step in the second functional, once it is predicted to gain under 4 meV more in the first or 8 meV in the second, and that gain is counted. One that runs out of steps may have up to 50 meV left. The size correction (after Kumagai and Oba) uses a static permittivity of 5.4. Of two sites it is on the one that is lowest at a charge of −1, by 0.59 eV in PBEsol. Its other charges were started only there, and on another site its levels may differ.", "VASP then ran HSE06 on five of the defect's structures and on the perfect cell, with the atoms held. Those are the states that were stable in r²SCAN or might become so, and the hybrid hasn't tested any other charge. The valence-band top is the perfect cell's highest level, moved by r²SCAN's step from its k-point to the true top, and the gap of 5.6 eV is HSE06's by our DFT code.", "As the Fermi level rises through the gap, the defect's charge goes from +2 to +1, then 0, then −1. (+2/+1) lies 0.03 eV above the valence-band top and 5.57 eV below the conduction-band bottom. (+1/0) lies 1.89 eV above the valence-band top and 3.71 eV below the conduction-band bottom. (0/−1) lies 2.71 eV above the valence-band top and 2.88 eV below the conduction-band bottom.", "Counting from the valence-band top, the study from r²SCAN's energies, in the same gap, has (+2/+1) at 0.07 eV; (+1/0) at 1.69 eV; (0/−1) at 2.62 eV.", "At a charge of −1, it has 1 Cd at 2.10 Å and 4 Na at 2.33 Å, where Cl had 1 Cd at 2.65 Å and 4 Na at 2.81 Å, and lies 0.3 Å off the site. At a charge of 0, with one unpaired electron and 95% of the atoms' spin on one O, it has 1 Cd at 2.25 Å and 3 Na at 2.38 to 2.59 Å, where Cl had 1 Cd at 2.65 Å and 4 Na at 2.81 Å (of which 1 Na is now 3.43 Å away), and lies 0.5 Å off the site. At a charge of +1, it has 1 Cl at 1.70 Å, 1 Cd at 2.24 Å and 1 Na at 2.33 Å, where Cl had 1 Cd at 2.65 Å and 4 Na at 2.81 Å (of which 3 Na are now 3.95 to 5.51 Å away), and lies 2.9 Å off the site, and one Cl atom has moved 0.8 Å away from the defect's site. At a charge of +2, with one unpaired electron and 86% of the atoms' spin on one O and one Cl, it has 1 Cl at 1.60 Å and 1 Na at 2.42 Å, where Cl had 1 Cd at 2.65 Å and 4 Na at 2.81 Å (of which 3 Na are now 4.55 to 6.03 Å away and 1 Cd is now 3.09 Å away), and lies 3.5 Å off the site, and one Cl atom has moved 1.4 Å away from the defect's site.", "At a charge of +2, HSE06 leaves a force of 1.3 eV/Å, net of any in the perfect cell, on an atom, so that state might gain up to some tenths of an eV by relaxing.", "That near the valence-band top, and at so high a charge, (+2/+1) may not lie in the gap at all, given the error of the correction for the cell's size.", "At a charge of +1 and +2 it has moved so far that it is really an interstitial beside a vacancy. Only the nearest neighbours are listed, so longer bonds may be left out.", "In the study in r²SCAN, the last hole at a charge of +2 is bound hardly more deeply, if at all, than one that traps itself in the perfect crystal, which gains 0.76 eV with its self-interaction avoided. So it may belong or pass to the host, and that charge may not be stable. HSE06 often makes so wide a gap too narrow, by a few tenths of an eV or, in the widest, by over 2 eV, so levels may lie further from one edge or both than is given, and one just inside the true gap may be missed."], "on_the_method": {"known_error": "Only two deep acceptors' levels were checked, which were 0.06 and 0.13 eV deeper than measured."}}, "run_times": {"this_property": ["Our DFT code, r²SCAN single point (15 atoms, 3×3×3 k-mesh): 8 s on 4 vCPUs (AMD EPYC).", "Our DFT code, HSE06 single point (15 atoms, 16 k-points): 18 s on 16 vCPUs (AMD EPYC).", "Our DFT code, r²SCAN single point with band energies (15 atoms, 4×4×4 k-mesh, bands at 4 k-points): 8 s on 4 vCPUs (AMD EPYC).", "Our DFT code, r²SCAN DFPT Γ-point phonons, permittivity and Born charges with their ground state (15 atoms, 3×3×3 k-mesh, further k-points of its own for the field's response): 25 s on 16 vCPUs (AMD EPYC).", "pydefect, finite-size charge corrections, 28 runs: 2 to 3 s each on 4 vCPUs, summing to 63 s.", "Its runs, timed or not, include those on the perfect crystal, and the semilocal search for the defect's structures."]}}